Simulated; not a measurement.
{"formula": "Sc5N4", "space_group": "R-3m", "property": "electric field gradients and quadrupole couplings", "method": {"name": "r²SCAN", "program": "dft", "known_error": "In our tests on 74 crystals, 83 quadrupole couplings of various elements lay typically 10% from the measured ones, and within 25% four times in five, though small ones can be far off."}, "notes": ["The gradients are for atoms at rest. Vzz is the tensor's principal value of largest size. A coupling is the size of eQVzz/h, for the isotope's tabulated quadrupole moment Q (Stone, IAEA, INDC(NDS)-0833, 2021). A site's number counts its element's sites in the structure's order."], "caution": "Some of these results are doubtful; see the notes after them.", "values": {"sites": {"Sc1": {"Vzz_1e21_V_per_m2": 0.07, "asymmetry": 0.0, "Vzz_axis": "along c", "isotope": "45Sc", "quadrupole_coupling_size_MHz": 0.351, "highest_NQR_line_MHz": 0.075}, "Sc2": {"Vzz_1e21_V_per_m2": 0.63, "asymmetry": 0.0, "Vzz_axis": "along c", "isotope": "45Sc", "quadrupole_coupling_size_MHz": 3.35, "highest_NQR_line_MHz": 0.718}, "Sc3": {"Vzz_1e21_V_per_m2": 0.25, "asymmetry": 0.0, "Vzz_axis": "along c", "isotope": "45Sc", "quadrupole_coupling_size_MHz": 1.32, "highest_NQR_line_MHz": 0.282}, "N1": {"Vzz_1e21_V_per_m2": 0.6, "asymmetry": 0.0, "isotope": "14N", "quadrupole_coupling_size_MHz": 0.298, "highest_NQR_line_MHz": 0.224}, "N2": {"Vzz_1e21_V_per_m2": 0.42, "asymmetry": 0.0, "isotope": "14N", "quadrupole_coupling_size_MHz": 0.206, "highest_NQR_line_MHz": 0.154}}}, "structure": {"cell": {"a": 3.203, "c": 39.28}, "sites": [["Sc", "3a", 0, 0, 0], ["Sc", "6c", 0, 0, 0.2045], ["Sc", "6c", 0, 0, 0.3976], ["N", "6c", 0, 0, 0.1008], ["N", "6c", 0, 0, 0.2999]], "relaxed_in": "r²SCAN", "starting_structure": "a calculated one, made by putting other elements into a structure from the Materials Project or the Crystallography Open Database and relaxing it with the learned potential PET-OMat"}, "ground_state": {"method": "r²SCAN", "program": "dft", "energy_above_hull_meV_per_atom": 16, "magnetic_order": "none"}, "notes_on_the_results": {"notes": ["At N1 and N2, a coarser mesh of k-points may change the gradient by up to a quarter, or by 0.04 × 10²¹ V/m² where it is small."]}, "run_times": {"this_property": ["r²SCAN single point with electric field gradients, 2 runs (9 atoms): 5 s (1,600 k-points) and 9 s (3,125 k-points) on 16 vCPUs (AMD EPYC)."]}}